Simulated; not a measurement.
{"fragment": "TaBr5", "formula": "TaBr5", "covered_by": "I*, 10 in the cell, or 6.5 a nm²", "face": "TaSi₂(10-12)", "about": "Part of a network of reactions for the thermal atomic layer deposition of TaSi2 on itself. The slab was cut from the crystal at rev-vdW-DF2's lattice (a = 4.800, c = 6.586 Å), and is 7.6 Å thick, with its lowest 52% of atoms held and Si outermost. In rev-vdW-DF2 it had the lowest surface energy of 24 endings of 6 low-index faces that aren't polar, each in its smallest cell, at chemical potentials midway between those of the film's equilibria with its two neighbouring solids. In rev-vdW-DF2's tests of this slab with Cl, CO and an adatom, a finer k-mesh than the energies' moved an energy of adsorption by up to 0.009 eV (0.6%), a wider cell (where the site was the same) by 0.01 eV (0.7%), and more held layers by 0.06 eV (3.8%), where the percentages are of those energies' mean size.", "method": "Plane-wave PAW DFT in our DFT code. rev-vdW-DF2 made the structures and vibrations, from starts that learned potentials proposed, and r²SCAN+rVV10, optB88-vdW and RPBE are single points on those structures. optB88-vdW is close kin to rev-vdW-DF2, so their agreement shows little. RPBE has no dispersion, so it binds large fragments too weakly, to the slab and to each other. A star marks what is adsorbed. Energies are electronic, with no zero-point energy unless they say so. PET-MAD ran with D3 dispersion. The slab is Ta27Si60, with its lowest 45 atoms held, in a cell of 1.53 nm² by 30 Å, with a dipole correction. Its k-mesh is 2×2 shifted for structures and 3×3 shifted for energies, which are extrapolated from a Gaussian smearing of 0.2 eV. Each energy had a search for lower electronic states. rev-vdW-DF2's also tested for a magnet, and the other methods have spin only where it found one. In a bond or a structure the slab's atoms are marked (s) and the layer's (l), and z is from the slab's highest atom under the layer alone. Atoms count as bonded within 1.22 times the sum of their covalent radii plus 0.1 Å, and hollows of different stacking aren't told apart. Wavenumbers are with the slab held still, so by the reduced mass the stretch of a bond to one of its atoms is too low, by up to about half where that atom is much the lighter. The layer is held still too, so the stretch of a heavy atom's bond to one of its light atoms can be several times too low. The layer's copies are spectators, and whatever the equation names is added to them. Every structure has that same count, which stay whole on the slab but are arranged anew, and its energy is taken against the layer alone, as its own search arranged it, which needn't be the lowest way. What is added can squeeze the spectators into the rest of a small cell, which can cost more than on a wide face at this coverage. Only a metal atom that is added, bare or in a complex, may bond to spectators, and not if one of its ligands is their like. Any other bond to one counts as another species, and so as another step. Whether such a layer would form, or last at a process's temperature, isn't tested here.", "the_layer_alone_in_rev-vdW-DF2": {"copies_by_their_bonds": {"I to 1 Si and 1 Ta": 5, "I to 1 Si": 4, "I to 1 Ta": 1}, "it_rebuilds_the_face": "It moves atoms of the slab by up to about 0.8 Å."}, "known_errors": ["Against 9 binding energies of H, O and small molecules on Ru, Rh and Ir, derived from measurements, the mean absolute error was 0.33 eV (29% of the mean size) in rev-vdW-DF2, 0.49 (43%) in r²SCAN+rVV10, 0.33 (29%) in optB88-vdW and 0.29 (25%) in RPBE. In rev-vdW-DF2, all of them were too strong. RPBE's error is mostly that of NH₃ and two alkanes, which it binds too weakly or not at all. In rev-vdW-DF2, 7 differences between them of over 0.2 eV (0.61 on average) were 25% off, and 100% had the right sign. So rev-vdW-DF2 missed our pass mark (0.2 eV and 25%, with differences under 50% off and 85% right in sign). Trends between faces are barely tested. No measured case had a halogen, a precursor or a large ligand, or was on Mo or a compound.", "In all 26 whole reactions that were checked against tabulated enthalpies (of metal halides, carbonyls and RuO₄), all four methods put the way from the gaseous precursor to the film too far uphill, by a mean 1.6 to 1.9 eV a molecule (47% to 57% of the mean size). Their spread doesn't show this error, and how it's shared among the steps is unknown.", "That check is of clean faces. Among spectators only two values were checked, water's binding among O on Ru and CO's barrier to burning among O on Rh (with 0.44 of a layer, against the measured 0.5), and the mean absolute error was 0.18 eV (20% of the mean size) in rev-vdW-DF2, 0.33 (37%) in r²SCAN+rVV10, 0.18 (21%) in optB88-vdW and 0.27 (30%) in RPBE. These are too few for a pass.", "A lower arrangement may exist. A fragment that is no step's reactant has seldom had such a start.", "Of 161 random states and tops on covered faces, a search twice as long from another seed found one lower by over 0.1 eV for 29 (18%), by 1.12 eV at most, and only a higher one for 25. It found one for 1 of the 2 that had none.", "In 14 random cases with no spin in the narrower cells, VASP's r²SCAN+rVV10 gave the saddles' heights over their two ends within 0.008 eV of this program's on average (1.0% of their mean size), and 0.04 eV at worst."], "search": "The learned potential PET-MAD relaxed 112 starts, and then 96 changes to the lowest. The starts brought the free molecule down onto the layer or into a hole in it, or took its poses from the clean face, so a lower form may lie behind a barrier. Some were set aside, as two spectators came within bonding distance (46 starts); a spectator rose out of contact with the slab (2 starts). Another learned potential relaxed the lowest again. DFT relaxed 6 of the proposed structures.", "reaction": "TaBr5(g) → TaBr5*", "its_energy_eV": {"covered": {"rev-vdW-DF2": -0.61, "r²SCAN+rVV10": -0.73, "optB88-vdW": -0.76, "RPBE": 0.34, "range": "1.10 eV, 180% of their mean size (0.15 eV without RPBE)", "signs": "differ, but only by RPBE's"}, "clean": {"rev-vdW-DF2": -2.17, "r²SCAN+rVV10": -2.22, "optB88-vdW": -1.99, "RPBE": -0.33}}, "rise_from_the_clean_face_eV": {"rev-vdW-DF2": 1.55, "r²SCAN+rVV10": 1.49, "optB88-vdW": 1.23, "RPBE": 0.67, "range": "0.88 eV, 71% of their mean size (0.32 eV without RPBE)", "signs": "agree"}, "in_rev-vdW-DF2": {"bonded": "it lies clear of the slab", "bonded_on_the_clean_face": "Ta to 4 Si and 2 Ta; Br to 1 Si (×2); Br to 1 Ta (×2)", "bonds_to_the_slab_Å": "none, and the nearest contact is 4.92 Å", "own_bonds_Å": {"Ta1–Br2": 2.43, "Ta1–Br3": 2.49, "Ta1–Br4": 2.42, "Ta1–Br5": 2.5, "Ta1–Br6": 2.45}, "bader_charge_e": -0.07, "bader_charges_e": {"Ta1": 2.1, "Br2": -0.41, "Br3": -0.45, "Br4": -0.4, "Br5": -0.46, "Br6": -0.44}, "work_function_eV": {"the_layer_alone": 4.92, "with_it": 4.86}, "wavenumbers_cm-1": "9 12 19 21 23 25 38 49 93 97 105 115 120 187 230 235 260 272", "to_the_nearest_spectators_Å": ["Br6–I(l) 3.82", "Br2–I(l) 3.85", "Br2–I(l) 3.96"], "structure_Å": "Ta1 0.00 0.00 5.61; Br2 -2.15 0.09 4.48; Br3 0.05 2.49 5.65; Br4 -0.03 -0.15 8.02; Br5 0.00 -2.48 5.35; Br6 2.16 0.05 4.44; I(l) 1.83 -2.66 1.78; I(l) -2.19 -2.32 1.49; I(l) -2.34 3.54 2.55"}, "notes": ["TaBr5* is bound differently on the clean face (Ta to 4 Si and 2 Ta; Br to 1 Si (×2); Br to 1 Ta (×2)), so the two faces' values are of unlike states."], "doubts": ["Some of these results are doubtful; see the notes after them."], "notes_on_the_results": {"doubts": ["TaBr5*, with the layer, moves an atom of the slab by about 0.9 Å, so it doesn't simply lie on the face as that was cut.", "In rev-vdW-DF2 1 of 6 starts of TaBr5* didn't stay as they were. The lowest of those bonded to a spectator, or changed or pushed off one, 0.01 eV above the given state.", "In rev-vdW-DF2 1 of 4 starts of TaBr5* on the clean face didn't stay as they were. The lowest of those became TaBr4* + Br*, 0.38 eV above the given state, which may be short-lived."]}, "run_times": ["a search for a fragment's layers with the learned potential PET-MAD (103 atoms): 1,424 s on 16 vCPUs (AMD EPYC).", "anneals by molecular dynamics, and relaxations with a learned potential, and not DFT (97 atoms): 120 s on one shared H100.", "relaxations with a learned potential, and not DFT, 2 runs (97 to 103 atoms): 1 s each on one shared H100.", "rev-vdW-DF2 relaxation of a slab in our DFT code, 11 runs (97 to 103 atoms): 91 to 667 s each on 16 vCPUs (AMD EPYC, Intel Xeon).", "rev-vdW-DF2 single point on a slab in our DFT code, with a search for lower electronic states, 3 runs (97 atoms): 55 to 667 s each on 16 vCPUs (AMD EPYC, Intel Xeon).", "a search for a fragment's poses with the learned potential PET-MAD (93 atoms): 1,384 s on 16 vCPUs (AMD EPYC).", "a search for a fragment's poses among spectators with the learned potential PET-MAD (103 atoms): 622 s on 16 vCPUs (AMD EPYC).", "a search for spectators' places around a held fragment with the learned potential PET-MAD (103 atoms): 489 s on 16 vCPUs (AMD EPYC).", "r²SCAN+rVV10 single point on a slab in our DFT code, with a search for lower electronic states, 2 runs (97 to 103 atoms): 277 to 402 s each on 16 vCPUs (AMD EPYC, Intel Xeon).", "optB88-vdW single point on a slab in our DFT code, with a search for lower electronic states, 2 runs (97 to 103 atoms): 95 to 172 s each on 16 vCPUs (AMD EPYC, Intel Xeon).", "RPBE single point on a slab in our DFT code, with a search for lower electronic states, 2 runs (97 to 103 atoms): 64 to 79 s each on 16 vCPUs (AMD EPYC).", "a run of our DFT code that needed more memory (103 atoms): 767 s on 16 vCPUs (Intel Xeon).", "rev-vdW-DF2 single point on a slab in our DFT code, with a search for lower electronic states (103 atoms): 616 s on 32 vCPUs (Intel Xeon).", "rev-vdW-DF2 force constants of an adsorbate by finite differences in our DFT code (103 atoms): 1,242 s on 16 vCPUs (AMD EPYC)."]}